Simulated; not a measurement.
{"formula": "SrSnVF6", "space_group": "P-31c", "property": "refractive index and optical absorption", "method": {"name": "r²SCAN+U by independent particles, moved to HSE06's gap, without excitons, local fields, phonons or spin–orbit coupling", "program": "dft", "known_error": "We have no test on magnets, and in our tests on 54 other crystals with direct gaps over 1.2 eV, it missed the refractive index measured below the gap by 3% on average."}, "notes": ["In a magnet one shift for all transitions is crude, and those within an ion's own shell, which colour many such crystals, are missing.", "HSE06 can hold up moments and open a false gap in a compound that is really a metal, as many with one d electron or a mixed valence are.", "The onsets share the error of HSE06's gap. In our tests on 44 magnetic insulators of 3d metals, HSE06 missed the measured gap, mostly an edge of absorption, by 0.7 eV on average, and was usually too wide.", "The remaining notes are on the crystal's structure and ground state.", "In our tests on five chlorides and bromides, the gap in r²SCAN with a U was up to 1.5 eV too narrow. We have tested no fluoride, whose gap may be several eV too narrow.", "r²SCAN+U can choose the wrong magnetic order, or give one to a crystal that really has none."], "caution": "The crystal's structure or ground state is in some doubt; see the notes after the results.", "structure": {"cell": {"a": 6.027, "c": 9.13}, "sites": [["Sr", "2c", "1/3", "2/3", 0.25], ["Sn", "2b", 0, 0, 0], ["V", "2d", "2/3", "1/3", 0.25], ["F", "12i", 0.0412, 0.3671, 0.6297]], "relaxed_in": "r²SCAN+U (U = 1 eV on V)", "starting_structure": "a calculated one from the Alexandria database"}, "values": {"refractive_index_at_long_wavelengths": 1.66, "electronic_permittivity": 2.76, "refractive_index_at_589_nm": 1.71, "refractive_index_at_589_nm_by_polarisation": {"across c": 1.71, "along c": 1.7}, "birefringence_at_long_wavelengths": 0.013, "birefringence_at_589_nm": 0.014, "abbe_number": null, "onset_of_direct_absorption_at_1_per_μm_eV": 2.57, "onset_above_band_gap_eV": 0.21, "onset_of_direct_absorption_at_10_per_μm_eV": 5.22, "direct_absorption_at_589_nm_per_μm": 0, "efficiency_of_an_ideal_solar_cell_0.5_μm_thick_by_direct_absorption_percent": 10.3}, "ground_state": {"method": "r²SCAN+U", "program": "dft", "energy_above_hull_meV_per_atom": 162, "magnetic_order": "ferromagnetic", "kind_of_order_is_decided_in_this_method": false}, "notes_on_the_results": {"notes": ["Every transition is moved up by 0.88 eV, which makes the least direct gap 2.40 eV, as in HSE06. The band gap in HSE06 is 2.36 eV, and without phonons nothing is absorbed between the two.", "The transition across r²SCAN+U's least direct gap, at Γ, is weak: its Kane energy 2|p|²/m is 0.09 eV, as a mean over polarisations (0.14 across c and 0.00 along c). That is summed over the 3 transitions within about 0.03 eV of the lowest. The first transition at that point whose mean Kane energy is 1 eV or more lies 2.33 eV higher.", "Some polarisation reaches 1 per μm at 2.51 eV, and at 2.79 eV all of them do, a spread of 0.28 eV. By axis, it is first reached at 2.51 eV across c and 2.79 eV along c.", "Up to 9 eV, the mean ε₂, smoothed by 0.1 eV, has peaks of 0.35 at 2.9 eV, 1.5 at 5.5 eV, 2.3 at 6.1 eV and 4.3 at 7.0 eV.", "The mean index rises by 0.0704 from 656 to 486 nm, for an Abbe number of 10.1, which doesn't count, since the crystal absorbs at or near those wavelengths.", "Sunlight (AM1.5G) offers 8.1 mA/cm² above the band gap of 2.36 eV, of which a film 500 nm thick on a mirror, with no reflection at its front, absorbs 5.5. With only the radiative loss of a perfect absorber with that gap, a film's efficiency would be 10.3%.", "The remaining notes are on the crystal's structure and ground state.", "The magnetic order is undecided, since the lowest states are too close to rank with confidence."]}, "run_times": {"this_property": ["HSE06 single point with band energies (18 atoms, 24 k-points, bands at 1 k-point, spin-polarised): 53 s on 16 vCPUs (AMD EPYC).", "r²SCAN+U single point with independent-particle optics (18 atoms, 144 k-points, 162 bands, k·p interpolation between the k-points, spin-polarised): 38 s on 16 vCPUs (AMD EPYC).", "r²SCAN+U single point with independent-particle optics (18 atoms, 144 k-points, 1 k-point for the optics, 47 empty bands, spin-polarised): 27 s on 16 vCPUs (AMD EPYC).", "Together these used 31 vCPU-minutes."]}}